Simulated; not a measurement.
{"title": "Selective deposition: the packing of a layer of iPrOH [isopropanol] on methylated amorphous SiO₂ (a model of SiOCH), with 2.8 Si–CH₃ and 1.4 OH per nm²", "series": [{"series": "Selective deposition: a layer of iPrOH [isopropanol] on each surface", "what_changes": "the surface"}, {"series": "Selective deposition: a layer of each inhibitor on methylated amorphous SiO₂ (a model of SiOCH), with 2.8 Si–CH₃ and 1.4 OH per nm²", "what_changes": "the inhibitor"}], "layer": "a layer of C₃H₇O from iPrOH, held by O–Si bonds, in place of some of the face's OH", "equation": "iPrOH + OH* → C₃H₇O* + H₂O", "notation": "A star marks what is bound to the surface.", "method": {"slab": "The slab was cut from a glass that the learned potential PET-MAD-S 1.6 quenched from the melt, and that r²SCAN+rVV10 relaxed to zero stress. Its lower part is held, and the cut bonds there are capped with H or OH. That potential chose which silanols to condense, and CH₃ then took the place of four of the six OH that were left. One OH lies in the open, and the other is sheltered, on a Si that also bears a CH₃. r²SCAN+rVV10 relaxed that, and found none of a learned potential's annealed forms lower. For this record DFT relaxed all but the 34 held atoms of the slab's 109 (Si₂₉C₄H₂₀O₅₆), in a periodic cell of 12.05 by 12.04 Å at 91° (1.45 nm²) that is 30 Å high.", "dft": "Plane-wave PAW DFT, with a cutoff of 540 eV (around which the plane waves fade out), the Γ point alone, Gaussian smearing of 0.01 eV and a dipole correction. Each gas is one molecule in a box, at the same cutoff. Structures were converged on r²SCAN+rVV10's own forces, nearly always to 0.04 eV/Å, and to 0.1 unless a doubt says otherwise, by our optimiser, in which a learned potential only chooses the next point. Each energy is then a single point with a search for lower electronic states, magnetic ones included. The values in HSE06-D3(BJ), optB88-vdW, rev-vdW-DF2 and ωB97M-V are such single points on r²SCAN+rVV10's structures, and not those methods' own minima or saddles.", "form": "Its form is the product of a first reaction on the clean face: condensation of its O–H with the face's O–H group.", "search": "Molecules were added one at a time, from 189 starts in all, which the potential PET-MAD (PET-MAD-S 1.6, learned from r²SCAN without spin), with D3(BJ) added, relaxed and ranked. In that search each took the lowest site that was left, and the earlier ones kept theirs, though DFT may have preferred other sites at each coverage. The best were also annealed from 450 K with a second learned potential. At each listed coverage DFT took a few steps from the best few of each search, and relaxed the lowest. A lower packing may exist.", "lower_forms": "In r²SCAN+rVV10, a start from the face's shape under a tert-butyl inhibitor found the cell with 2 molecules 0.52 eV lower. DFT relaxed each such form, in which molecules or protons have moved, and perhaps some of the face's own atoms and bonds. The energies below are the lowest forms', but the structures, their other properties and the run times are the first search's."}, "known_errors": ["This method's transition states missed our check against measurements: r²SCAN+rVV10 put 18 of 19, mostly of small molecules on silicon and metals, lower against the gas than experiments do, and was off by 0.38 eV on average (76% of their mean size, or 3.7 decades in a rate at 250 °C), and rev-vdW-DF2 by 0.30 eV (59%). A second check judged r²SCAN+rVV10's mean errors by pass marks that we fixed beforehand. Its measurements are mostly of small molecules, and its desorptions mostly of weakly bound ones, near 200 K. The 55 free-energy barriers to desorption from metals were 22% off, mostly too high, which passes, but is no better than guessing one value for all (rev-vdW-DF2 was 30% off, mostly too low, and misses). Without Au and Ag r²SCAN+rVV10's error is 32%, which would miss. The 31 on bare oxides and graphite were 18% off, which passes (rev-vdW-DF2 was 29% off, and misses). The 20 prefactors of desorption were 1.5 decades off, mostly too high, which only just passes, but is no better than guessing one value for all. The 16 free-energy barriers to a first reaction on metals were 26% off, mostly too low, which misses (rev-vdW-DF2 was 26% off, mostly too low, and misses). The 14 free-energy barriers to a layer's decomposition on metals were 51% off, mostly too high, which misses, and is no better than guessing one value for all (rev-vdW-DF2 was 50% off, and misses). The worst was four times too high, in a perfect layer that left its fragments no free site, and 3 more layers gave no value. The 10 chances that a precursor reacts at a collision were 4.2 decades off, too high in 8, which misses, and is no better than guessing one value for all (rev-vdW-DF2 was 4.0 decades off, too high in 8, and misses). About half of those references are our estimates from the dose that saturates a face, whereas the calculation is for its best site. The 12 chances that H₂ or CH₄ reacts at a collision with a metal were 1.6 decades off, too high in 12, which passes (rev-vdW-DF2 was 1.0 decades off, too high in 10, and passes). The 43 full layers' densities were 27% off, which misses. On metals the outcome was right for 42 of 43 molecules that react on heating, and 18 of 27 that leave whole, which misses. Another 5 of its slowest cases hadn't ended. No rate was checked for a precursor of Mo, Ru or Hf, on a native oxide, or for any precursor on a layer.", "Of 30 random early layers that were searched again, twice as hard and from another seed, 28 (nine on conductors) were compared in r²SCAN+rVV10, as the other two had since been given another form. The full layer's count changed in 10 (36%), by one molecule in seven and by two in three, so its density is rough. At the same coverage the mean energy of adding moved by 0.05 eV on average (4% of its mean size), either way. The first molecule's moved by over 0.1 eV in five, and by 0.69 eV (32%) at most.", "This is one patch of 1.5 nm² of one glass, whose sites differ from each other and from other patches'. It has strained small rings, and hollows about 5 Å deep. Its methyls are all on top, where a real low-k film also has them inside, and often pores.", "Every molecule takes one form, that of the first on the clean face, and counts only if it lies about as close to the face as that. Later reactions, such as further bonds to the face or cross-links, are left out, as are the barriers to adding each molecule. The cell holds a whole number of molecules, so the density comes in steps of 0.69 per nm². A real layer has disorder and gaps that so small a cell can't show.", "Energies are electronic ones, extrapolated to no smearing, with no zero-point, thermal or entropy terms and no spin–orbit coupling. They hold for this slab and coverage, and the slab's size wasn't varied for this case.", "These are calculated steps on ideal slabs, and no forecast of whether or where a film grows, even where the methods agree. A rule that we built on such steps called 22 of 50 published cases of selective deposition rightly (44%), where always saying “no selectivity” gets 25.", "The SiOCH slab may not be in its lowest form. "], "doubts": ["Some of these results are doubtful; see the notes after them."], "coverages": {"about": "An energy of adding is the equation's, for each molecule that was added since the row before, and is negative where that is favourable. Heights are those of each molecule's top atom above the clean face's four highest heavy atoms. The hidden share and the widest opening (a circle's diameter) are of the molecules' van der Waals spheres, seen from straight above. The spacing is the mean distance to the nearest molecule's foot. Charges are Bader's, for each molecule's largest fragment. All but the energies are r²SCAN+rVV10's.", "in_order": [{"molecules": 0, "per_nm2": 0.0, "protons_on_the_face": {"O–H": 2}, "dipole_e_Å": -0.13, "levels_from_the_vacuum_eV": {"highest_filled": -7.73, "lowest_empty": -1.43}}, {"molecules": 1, "per_nm2": 0.7, "is": "the full layer", "energy_of_adding_eV": {"r²SCAN+rVV10": -0.27, "rev-vdW-DF2": -0.27, "optB88-vdW": -0.39, "HSE06-D3(BJ)": -0.32, "ωB97M-V": -0.33}, "bonds_to_the_face": {"O–Si": {"for_each_molecule": 1.0, "mean_Å": 1.61}}, "heights_Å": [2.1], "spacing_Å": 12.0, "hidden_share": 0.17, "widest_opening_Å": 10.9, "charge_e": -0.82, "protons_on_the_face": {"O–H": 1}, "dipole_e_Å": -0.08, "levels_from_the_vacuum_eV": {"highest_filled": -7.24, "lowest_empty": -1.34}}, {"molecules": 2, "per_nm2": 1.4, "is": "one more than the full layer", "bonds_to_the_face": {"O–Si": {"for_each_molecule": 1.0, "mean_Å": 1.63}}, "heights_Å": [2.0, 2.9], "spacing_Å": 4.6, "hidden_share": 0.32, "widest_opening_Å": 6.9, "charge_e": -0.83, "dipole_e_Å": 0.19, "levels_from_the_vacuum_eV": {"highest_filled": -6.87, "lowest_empty": -1.03}}]}, "full_layer": {"criterion": "By our own criterion the layer is full once further molecules would each gain over 0.5 eV less than the first, on average. That is the least limit that we use.", "molecules": 1, "per_nm2": 0.7, "count_by_each_method_among_the_listed_coverages": {"r²SCAN+rVV10": 1, "rev-vdW-DF2": 1, "optB88-vdW": 1, "HSE06-D3(BJ)": 1, "ωB97M-V": 1}}, "values": [{"quantity": "the energy of adding the first molecule", "eV": {"r²SCAN+rVV10": -0.27, "rev-vdW-DF2": -0.27, "optB88-vdW": -0.39, "HSE06-D3(BJ)": -0.32, "ωB97M-V": -0.33}, "agreement": "The slab's 5 methods with dispersion agree on the sign, and span 0.12 eV, or 44% of r²SCAN+rVV10's value."}], "structure": {"about": "The full layer as r²SCAN+rVV10 relaxed it, in Å, without the hydrogens on carbon. The vacuum lies along +z.", "cell_in_the_plane": [[12.05, 0.0], [-0.18, 12.04]], "molecules": ["C 12.64 -0.47 17.25; C 12.54 0.36 15.99; C 13.47 1.55 15.98; O 11.18 0.81 15.86"], "atoms_of_the_face_that_they_are_bonded_to": "Si 10.32 0.69 14.50"}, "notes_on_the_results": {"doubts": ["By r²SCAN+rVV10 this form wouldn't be taken up in 100 s at 100 Pa and then stay for a second, between 100 and 300 °C, so the layer may not form.", "The layer that we call full hides 17% of the face, not counting the face's own groups, and has an opening 10.9 Å wide. Molecules in another form might fill that."]}, "run_times": ["search for a layer's packing with the learned potential PET-MAD and D3(BJ), 3 runs (120 to 142 atoms): 1 to 475 s each on 32 vCPUs (AMD EPYC).", "r²SCAN+rVV10 relaxation, with the learned potential PET-MAD choosing the steps, 2 runs (109 atoms): 17 to 61 s each on 16 vCPUs (AMD EPYC, Intel Xeon).", "r²SCAN+rVV10 single point, with a search for lower electronic states, 4 runs (109 to 127 atoms): 57 to 215 s each on 16 vCPUs (AMD EPYC, Intel Xeon).", "anneals by molecular dynamics, and relaxations with a learned potential, and not DFT, 2 runs (118 to 127 atoms): 26 to 138 s each on one shared H100.", "r²SCAN+rVV10 start of a relaxation, with the learned potential PET-MAD choosing the steps, 10 runs (118 to 127 atoms): 32 to 361 s each on 16 vCPUs (AMD EPYC, Intel Xeon).", "r²SCAN+rVV10 relaxation of a molecule in the DFT code, with the learned potential PET-MAD choosing the steps, 2 runs (3 to 12 atoms): 32 to 44 s each on 8 vCPUs (AMD EPYC, Intel Xeon).", "r²SCAN+rVV10 single point of a molecule in the DFT code, with a search for lower electronic states, 2 runs (3 to 12 atoms): 36 to 50 s each on 8 vCPUs (AMD EPYC, Intel Xeon).", "rev-vdW-DF2 single point, with a search for lower electronic states, 4 runs (109 to 127 atoms): 33 to 133 s each on 16 vCPUs (AMD EPYC, Intel Xeon).", "optB88-vdW single point, with a search for lower electronic states, 4 runs (109 to 127 atoms): 44 to 126 s each on 16 vCPUs (AMD EPYC, Intel Xeon).", "HSE06-D3(BJ) single point, with a search for lower electronic states (109 atoms): 12 s on one H200.", "ωB97M-V single point, with a search for lower electronic states (109 atoms): 24 s on one H200.", "HSE06-D3(BJ) single point, with a search for lower electronic states, 3 runs (109 to 127 atoms): 196 to 327 s each on 16 vCPUs (AMD EPYC, Intel Xeon).", "ωB97M-V single point, with a search for lower electronic states, 3 runs (109 to 127 atoms): 446 to 562 s each on 16 vCPUs (AMD EPYC).", "rev-vdW-DF2 single point of a molecule in the DFT code, with a search for lower electronic states, 2 runs (3 to 12 atoms): 17 to 23 s each on 8 vCPUs (AMD EPYC, Intel Xeon).", "optB88-vdW single point of a molecule in the DFT code, with a search for lower electronic states, 2 runs (3 to 12 atoms): 17 to 24 s each on 8 vCPUs (AMD EPYC, Intel Xeon).", "HSE06-D3(BJ) single point of a molecule in the DFT code, with a search for lower electronic states, 2 runs (3 to 12 atoms): 17 to 27 s each on 8 vCPUs (AMD EPYC, Intel Xeon).", "ωB97M-V single point of a molecule in the DFT code, with a search for lower electronic states, 2 runs (3 to 12 atoms): 68 to 71 s each on 8 vCPUs (AMD EPYC, Intel Xeon)."]}